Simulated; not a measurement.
{"title": "Neutral ligand's displacement, on α-cristobalite SiO₂(101) with 4.9 single silanols per nm²: a surface O displaces CO from Ni(CO)₄", "sort": "neutral ligand's displacement", "process": "Steps of this sort occur in a precursor's half-cycle of atomic layer deposition. These molecules and this surface are one of many combinations that were calculated for comparison, and need not be a working process.", "equation": "Ni(CO)₄ → Ni(CO)₃* + CO", "notation": "A star marks what is bound to the surface. CO is carbonyl.", "surface": "α-cristobalite SiO₂(101) with 4.9 single silanols per nm²", "molecules": ["Ni(CO)₄, tetracarbonylnickel", "CO, carbon monoxide"], "series": [{"series": "on several surfaces: a surface X displaces CO from Ni(CO)₄", "what_changes": "the surface", "here": "α-cristobalite SiO₂(101) with 4.9 single silanols per nm²"}], "method": {"slab": "The slab was cut from the bulk crystal, with two sheets of tetrahedra. Its lowest layers are held at the bulk's places, and their cut bonds are capped with H. Its top was annealed with the learned potential PET-MAD-S 1.6, and r²SCAN+rVV10 then chose among several forms. The cell has r²SCAN+rVV10's own lattice constants. For this record DFT relaxed all but the 40 held atoms of the slab's 112 (Si₃₂H₁₆O₆₄), in a periodic cell of 12.86 by 12.86 Å at 99° (1.63 nm²) that is 27.5 Å high.", "dft": "Plane-wave PAW DFT in our DFT code, with a cutoff of 540 eV (around which the plane waves fade out), the Γ point alone, Gaussian smearing of 0.01 eV and a dipole correction. Each gas is one molecule in a box, at the same cutoff. Structures were converged on r²SCAN+rVV10's own forces, to 0.03 eV/Å unless a doubt says otherwise, by our optimiser, in which a learned potential only chooses the next point. Each energy is then a single point with a search for lower electronic states, magnetic ones included. The values in HSE06-D3(BJ), rev-vdW-DF2, RPBE and ωB97M-V are such single points on r²SCAN+rVV10's structures, and not those methods' own minima or saddles. RPBE has no dispersion term, so can put a state that dispersion binds, as it does a large adsorbed molecule, far too high.", "search": "Paths were searched with the potential PET-MAD (PET-MAD-S 1.6, learned from r²SCAN without spin), with D3(BJ) added. From 12 choices of reacting atoms it relaxed 224 poses with the bonds half made, tried to climb from 32 of them to saddles, and drove the bonds from 20 other starts, and found 48 paths, repeats included. The choices were of these sorts: at an OH bonded to one Si; at an O atom bonded to two Si. A second learned potential made 161 further searches for saddles and relaxed 200 poses of the adsorbed gas. The path that is given began as the second potential's proposal. 10 of the lowest paths were then tried in DFT. The record gives one that runs downhill from the gas if there is one, and otherwise the lowest, preferring those without side reactions. Each saddle has a negative curvature in DFT, and was followed down on both sides. A lower path, or another reaction altogether, may exist. Any barrier between the gas and the path's start wasn't searched for in DFT.", "clusters": "A value “on a cluster” is the slab's in ωB97M-V, plus the named method's less ωB97M-V's on C4H4NiO5Si, which is cut from each structure around the reacting atoms, with H on its 3 cut bonds. A gas is its own cluster. Those runs are our DFT code's, all-electron and scalar-relativistic, with the functionals in x2c-TZVPPall with added diffuse functions, and with no counterpoise correction. CCSD(T) is on restricted Hartree–Fock orbitals, with a frozen core and frozen natural orbitals, in x2c-TZVPPall, and MP2 adds the step to x2c-QZVPPall with diffuse functions, without extrapolating. Whatever the cluster leaves out, such as most of a molecule's binding by dispersion, stays the hybrid's. As a test of the cut, the change from r²SCAN+rVV10 to ωB97M-V in the barrier differs by 0.01 eV between cluster and slab, or 1% of that value.", "zero_point_terms": "They are harmonic, from the vibrations of 12 atoms at and around the reacting bonds, with all the others held. Each is for r²SCAN+rVV10's own states, and needn't suit a method whose value is between others.", "warnings": "The optimiser's points go through the program's interface for dynamics, which can warn of a trajectory's energy whenever the search jumps to an unrelated structure. A real change of electronic state at a given structure shows against its single point, and is then listed as a doubt."}, "known_errors": ["This sort of step hasn't been checked against measurements. Where 17 of our saddles' energies from the gas were set against experiments, mostly for small molecules on silicon and metals, r²SCAN+rVV10 was off by 0.38 eV on average (70% of their mean size), and too low in 16. On the same structures the error was 0.30 eV (55%) in rev-vdW-DF2, 0.28 eV (51%) in RPBE.", "In 97 random steps of this kind, searched with one potential, a second search with twice the tries found a path more than 0.1 eV lower, or one with no barrier, in 16, where barriers averaged 0.9 eV. Three slower ones hadn't ended, and neither search can find a mechanism that wasn't among its routes.", "On our structures, mostly of non-metals, VASP's single points repeated 133 of r²SCAN+rVV10's barriers to 0.008 eV on average (1% of their mean size), and 159 reaction energies to 0.012 eV (1%). A finer k-mesh moved such values by under 0.01 eV on average (under 1%), and by 0.17 eV at most.", "Energies are electronic ones, extrapolated to no smearing, with no zero-point, thermal or entropy terms and no spin–orbit coupling. They hold for this slab and coverage, and the slab's size wasn't varied for this case."], "reacting_bonds": {"site_and_mechanism": "at an OH bonded to one Si", "bonds_to_form": ["Ni113–O105"], "bonds_to_break": ["Ni113–C118"]}, "outcome": "One saddle was found on the path. The path's largest rise is from the path's start to the products apart.", "values": [{"quantity": "barrier", "definition": "The energy of the saddle less that of the path's start.", "eV": {"r²SCAN+rVV10": 1.3, "CCSD(T) on a cluster": null, "HSE06-D3(BJ)": 1.08, "rev-vdW-DF2": 1.18, "RPBE": 1.15, "ωB97M-V": 0.98}, "agreement": "The slab's 4 methods with dispersion span 0.32 eV, or 25% of r²SCAN+rVV10's value.", "zero_point_term_to_add_eV": {"r²SCAN+rVV10": -0.06}}, {"quantity": "saddle's energy from the gas", "definition": "The energy of the saddle less that of the reactants apart. It's negative where the saddle lies below the gas's level.", "eV": {"r²SCAN+rVV10": 0.8, "CCSD(T) on a cluster": null, "HSE06-D3(BJ)": 0.56, "rev-vdW-DF2": 0.8, "RPBE": 1.41, "ωB97M-V": 0.48}, "agreement": "The slab's 4 methods with dispersion agree on the sign, and span 0.32 eV, or 40% of r²SCAN+rVV10's value. RPBE, without dispersion, has the same sign as r²SCAN+rVV10.", "zero_point_term_to_add_eV": {"r²SCAN+rVV10": -0.04}}, {"quantity": "reverse barrier", "definition": "The energy of the saddle less that of the path's end.", "eV": {"r²SCAN+rVV10": 0.14, "CCSD(T) on a cluster": null, "HSE06-D3(BJ)": 0.06, "rev-vdW-DF2": 0.08, "RPBE": 0.04, "ωB97M-V": 0.04}, "agreement": "The slab's 4 methods with dispersion span 0.10 eV, or 71% of r²SCAN+rVV10's value.", "zero_point_term_to_add_eV": {"r²SCAN+rVV10": -0.02}}, {"quantity": "largest rise", "definition": "Each method's own largest rise from one state to a later one, between the reactants and the products, among the states that it calculated. In r²SCAN+rVV10 it's from the path's start to the products apart.", "eV": {"r²SCAN+rVV10": 1.36, "CCSD(T) on a cluster": null, "HSE06-D3(BJ)": 1.2, "rev-vdW-DF2": 1.23, "RPBE": 1.41, "ωB97M-V": 1.1}, "agreement": "The slab's 4 methods with dispersion span 0.26 eV, or 19% of r²SCAN+rVV10's value.", "zero_point_term_to_add_eV": {"r²SCAN+rVV10": -0.07}}, {"quantity": "adsorption energy", "definition": "The energy of the path's start less that of the reactants apart. It's negative where the gas binds, before it reacts. Only places near the reacting sites were searched.", "eV": {"r²SCAN+rVV10": -0.5, "CCSD(T) on a cluster": null, "HSE06-D3(BJ)": -0.52, "rev-vdW-DF2": -0.38, "RPBE": 0.26, "ωB97M-V": -0.5}, "agreement": "The slab's 4 methods with dispersion agree on the sign, and span 0.14 eV, or 28% of r²SCAN+rVV10's value. RPBE, without dispersion, has the opposite sign to r²SCAN+rVV10.", "zero_point_term_to_add_eV": {"r²SCAN+rVV10": 0.02}}, {"quantity": "reaction energy", "definition": "The energy of the products apart less that of the reactants apart. It's negative where the step releases energy. The surface after was relaxed from this path's end, and may not be in its lowest form.", "eV": {"r²SCAN+rVV10": 0.86, "CCSD(T) on a cluster": null, "HSE06-D3(BJ)": 0.68, "rev-vdW-DF2": 0.85, "RPBE": 1.15, "ωB97M-V": 0.6}, "agreement": "The slab's 4 methods with dispersion agree on the sign, and span 0.26 eV, or 30% of r²SCAN+rVV10's value. RPBE, without dispersion, has the same sign as r²SCAN+rVV10.", "zero_point_term_to_add_eV": {"r²SCAN+rVV10": -0.05}}, {"quantity": "reaction energy to the lowest product found", "definition": "The same equation's energy, to the lowest product of a separate search over sites and conformers, which a learned potential proposed and DFT relaxed. No path to that product was calculated. This case's series take this value. Its route or site, before it relaxed: at an OH bonded to one Si. In it O98 is bonded to H102, Si74 and Ni113; Ni113 is bonded to C116, C118, C120 and O98.", "eV": {"r²SCAN+rVV10": 0.69, "HSE06-D3(BJ)": 0.53, "rev-vdW-DF2": 0.72, "RPBE": 1.15, "ωB97M-V": 0.45}, "agreement": "The slab's 4 methods with dispersion agree on the sign, and span 0.27 eV, or 39% of r²SCAN+rVV10's value. RPBE, without dispersion, has the same sign as r²SCAN+rVV10."}, {"quantity": "reaction energy before anything leaves", "definition": "The energy of the path's end less that of the reactants apart.", "eV": {"r²SCAN+rVV10": 0.67, "CCSD(T) on a cluster": null, "HSE06-D3(BJ)": 0.5, "rev-vdW-DF2": 0.72, "RPBE": 1.37, "ωB97M-V": 0.44}, "agreement": "The slab's 4 methods with dispersion agree on the sign, and span 0.28 eV, or 42% of r²SCAN+rVV10's value. RPBE, without dispersion, has the same sign as r²SCAN+rVV10.", "zero_point_term_to_add_eV": {"r²SCAN+rVV10": -0.03}}, {"quantity": "desorption energy of what leaves", "definition": "The energy of the products apart less that of the path's end. It includes the surface's relaxation afterwards, and no barrier to it was searched for.", "eV": {"r²SCAN+rVV10": 0.2, "CCSD(T) on a cluster": null, "HSE06-D3(BJ)": 0.18, "rev-vdW-DF2": 0.13, "RPBE": -0.22, "ωB97M-V": 0.16}, "agreement": "The slab's 4 methods with dispersion agree on the sign, and span 0.07 eV, or 35% of r²SCAN+rVV10's value. RPBE, without dispersion, has the opposite sign to r²SCAN+rVV10.", "zero_point_term_to_add_eV": {"r²SCAN+rVV10": -0.03}}], "rate_constants": {"about": "log₁₀ of rates in s⁻¹ over one saddle at one site, by harmonic transition-state theory. Each takes its method's energies, and r²SCAN+rVV10's quantum vibrations of the atoms that the zero-point terms cover, with those under 50 cm⁻¹ raised to that. The spread is that of the methods with dispersion. It isn't the whole error, since tunnelling, other paths, anharmonic motion and the other atoms' entropy are left out. None is given where a barrier is too low for the theory, or from a molecule that the method binds by under 3kT. They haven't been checked against measurements, and aren't rates of growth or etching.", "tables": [{"of": "From the gas over the saddle. It's for a free site and an ideal gas at 1 Torr, and holds while adsorbed molecules mostly desorb again. None is given where they would mostly fill the site.", "rates": [{"celsius": 100, "log10_per_second": {"r²SCAN+rVV10": -8.9, "HSE06-D3(BJ)": -5.6, "rev-vdW-DF2": -8.9, "RPBE": -17.1, "ωB97M-V": -4.6}, "spread_in_decades": 4.3}, {"celsius": 200, "log10_per_second": {"r²SCAN+rVV10": -6.5, "HSE06-D3(BJ)": -3.9, "rev-vdW-DF2": -6.4, "RPBE": -12.9, "ωB97M-V": -3.0}, "spread_in_decades": 3.5}, {"celsius": 300, "log10_per_second": {"r²SCAN+rVV10": -4.8, "HSE06-D3(BJ)": -2.7, "rev-vdW-DF2": -4.8, "RPBE": -10.1, "ωB97M-V": -2.0}, "spread_in_decades": 2.8}, {"celsius": 400, "log10_per_second": {"r²SCAN+rVV10": -3.7, "HSE06-D3(BJ)": -1.9, "rev-vdW-DF2": -3.6, "RPBE": -8.2, "ωB97M-V": -1.3}, "spread_in_decades": 2.4}]}, {"of": "From the path's start over the saddle. The molecule can desorb instead, so this doesn't rank gases by how readily they react.", "rates": [{"celsius": 100, "log10_per_second": {"r²SCAN+rVV10": -3.3, "HSE06-D3(BJ)": -0.3, "rev-vdW-DF2": -1.7, "RPBE": null, "ωB97M-V": 1.1}, "spread_in_decades": 4.4}, {"celsius": 200, "log10_per_second": {"r²SCAN+rVV10": 0.3, "HSE06-D3(BJ)": 2.7, "rev-vdW-DF2": 1.6, "RPBE": null, "ωB97M-V": 3.8}, "spread_in_decades": 3.5}, {"celsius": 300, "log10_per_second": {"r²SCAN+rVV10": 2.7, "HSE06-D3(BJ)": 4.7, "rev-vdW-DF2": 3.8, "RPBE": null, "ωB97M-V": 5.6}, "spread_in_decades": 2.9}, {"celsius": 400, "log10_per_second": {"r²SCAN+rVV10": 4.4, "HSE06-D3(BJ)": 6.0, "rev-vdW-DF2": 5.3, "RPBE": null, "ωB97M-V": 6.8}, "spread_in_decades": 2.4}]}, {"of": "Backwards from the path's end over the saddle. The molecule can desorb instead, so this doesn't rank gases by how readily they react.", "rates": [{"celsius": 100, "log10_per_second": {"r²SCAN+rVV10": 10.8, "HSE06-D3(BJ)": 11.9, "rev-vdW-DF2": 11.6, "RPBE": null, "ωB97M-V": null}}, {"celsius": 200, "log10_per_second": {"r²SCAN+rVV10": 11.2, "HSE06-D3(BJ)": 12.1, "rev-vdW-DF2": null, "RPBE": null, "ωB97M-V": null}}, {"celsius": 300, "log10_per_second": {"r²SCAN+rVV10": 11.4, "HSE06-D3(BJ)": 12.2, "rev-vdW-DF2": null, "RPBE": null, "ωB97M-V": null}}]}]}, "notes": ["CCSD(T) on a cluster gave no energy for the arriving gas, the path's start, the saddle, the path's end and the surface after the step. Its T₁ diagnostic of 0.029 is too large for one reference to be trusted."], "states": {"about": "All of these are r²SCAN+rVV10's, unless a key names another method. An atom's number is its place in the cell, and a bonded neighbour is any atom within about 1.3 times the sum of the covalent radii, which at a saddle can be a mere contact. Energies count from the surface before the step, with any arriving gas far away. An imaginary wavenumber is from DFT's curvature along a direction that the optimiser's model gave, so its size is a lower limit. Stiff vibrations are the harmonic ones above 1300 cm⁻¹, of the atoms around the reacting bonds alone. A slab's gap and edges are those of the whole thin slab at its k-points, surface states and underside included, so they aren't the material's own. Where a molecule has no bound empty level, its LUMO is a state of its box. The dipole is the whole cell's, and is positive where its positive end is on top.", "in_order": [{"state": "the surface before the step", "is": "a minimum", "stiff_vibrations_per_cm": [3799], "bonded_neighbours_Å": {"O105": "H109 0.96, Si81 1.63"}, "bader_charges_e": {"O105": -1.45}, "gap_eV": {"r²SCAN+rVV10": 6.72, "HSE06-D3(BJ)": 7.77}, "band_edges_from_the_vacuum_eV": {"r²SCAN+rVV10": {"highest_filled": -8.31, "lowest_empty": -1.59}, "HSE06-D3(BJ)": {"highest_filled": -9.17, "lowest_empty": -1.4}}, "dipole_e_Å": -0.08}, {"state": "the arriving gas", "is": "a molecule of NiC₄O₄", "lengths_Å": {"Ni113–C118": 1.79}, "stiff_vibrations_per_cm": [2095, 2095, 2096, 2170], "bonded_neighbours_Å": {"Ni113": "C120 1.79, C116 1.79, C118 1.79, C114 1.79", "C118": "O119 1.14, Ni113 1.79"}, "bader_charges_e": {"Ni113": 0.61, "C118": 1.03}, "homo_lumo_gap_eV": {"r²SCAN+rVV10": 4.84, "HSE06-D3(BJ)": 5.98}}, {"state": "the path's start", "is": "a minimum", "energy_eV": -0.5, "lengths_Å": {"Ni113–O105": 4.02, "Ni113–C118": 1.8}, "stiff_vibrations_per_cm": [2075, 2084, 2098, 2165, 3768], "bonded_neighbours_Å": {"O105": "H109 0.97, Si81 1.63", "Ni113": "C116 1.79, C114 1.79, C120 1.79, C118 1.80", "C118": "O119 1.14, Ni113 1.80"}, "bader_charges_e": {"O105": -1.45, "Ni113": 0.61, "C118": 1.05, "sum over the atoms from the gas": -0.01}, "gap_eV": {"r²SCAN+rVV10": 4.76, "HSE06-D3(BJ)": 5.9}, "dipole_e_Å": -0.03}, {"state": "the saddle", "is": "a saddle", "energy_eV": 0.8, "lengths_Å": {"Ni113–O105": 2.81, "Ni113–C118": 2.93}, "angles_deg": {"C118–Ni113–O105": 64}, "imaginary_wavenumber_per_cm": 42, "stiff_vibrations_per_cm": [2040, 2069, 2136, 2184, 3752], "bonded_neighbours_Å": {"O105": "H109 0.97, Si81 1.63", "Ni113": "C120 1.77, C114 1.77, C116 1.78", "C118": "O119 1.13"}, "bader_charges_e": {"O105": -1.45, "Ni113": 0.6, "C118": 1.17}, "gap_eV": {"r²SCAN+rVV10": 2.89, "HSE06-D3(BJ)": 3.97}, "dipole_e_Å": -0.04}, {"state": "the path's end", "is": "a minimum", "energy_eV": 0.67, "lengths_Å": {"Ni113–O105": 2.18, "Ni113–C118": 3.41}, "stiff_vibrations_per_cm": [2022, 2061, 2126, 2198, 3698], "bonded_neighbours_Å": {"O105": "H109 0.97, Si81 1.65, Ni113 2.18", "Ni113": "C120 1.75, C114 1.78, C116 1.78, O105 2.18", "C118": "O119 1.13"}, "bader_charges_e": {"O105": -1.43, "Ni113": 0.64, "C118": 1.19}, "gap_eV": {"r²SCAN+rVV10": 3.28, "HSE06-D3(BJ)": 4.4}, "dipole_e_Å": -0.23}, {"state": "the surface after the step", "is": "a minimum", "lengths_Å": {"Ni113–O105": 2.16}, "stiff_vibrations_per_cm": [2013, 2062, 2127, 3679], "bonded_neighbours_Å": {"O105": "H109 0.97, Si81 1.65, Ni113 2.16", "Ni113": "C120 1.75, C114 1.78, C116 1.78, O105 2.16"}, "bader_charges_e": {"O105": -1.45, "Ni113": 0.64}, "gap_eV": {"r²SCAN+rVV10": 3.23, "HSE06-D3(BJ)": 4.34}, "band_edges_from_the_vacuum_eV": {"r²SCAN+rVV10": {"highest_filled": -6.2, "lowest_empty": -2.97}, "HSE06-D3(BJ)": {"highest_filled": -6.83, "lowest_empty": -2.49}}, "dipole_e_Å": -0.3}, {"state": "the leaving gas", "is": "a molecule of CO", "stiff_vibrations_per_cm": [2196], "bonded_neighbours_Å": {"C118": "O119 1.13"}, "bader_charges_e": {"C118": 1.21}, "homo_lumo_gap_eV": {"r²SCAN+rVV10": 7.82, "HSE06-D3(BJ)": 9.19}}]}, "structures": {"about": "Positions in Å of the reacting groups and the atoms that hold them, with the vacuum along +z. The slab is periodic in its plane, so two bonded atoms may be printed a cell apart. The minima and saddles are r²SCAN+rVV10's.", "the path's start": "Si81 5.00 12.26 12.73; O105 4.70 11.51 14.15; H109 5.01 10.60 14.24; Ni113 6.99 13.96 16.36; C114 6.76 13.52 18.09; O115 6.61 13.24 19.18; C116 8.14 15.33 16.25; O117 8.88 16.19 16.20; C118 7.68 12.55 15.50; O119 8.12 11.64 14.97; C120 5.41 14.39 15.63; O121 4.40 14.64 15.17", "the saddle": "Si81 5.05 12.32 12.75; O105 4.78 11.64 14.22; H109 5.47 11.05 14.54; Ni113 5.68 13.26 16.33; C114 6.13 12.29 17.74; O115 6.39 11.74 18.71; C116 6.88 14.43 15.75; O117 7.65 15.23 15.46; C118 7.66 11.42 15.20; O119 8.76 11.64 15.26; C120 3.96 13.59 16.13; O121 2.83 13.77 16.03", "the path's end": "Si81 5.07 12.30 12.74; O105 4.90 11.59 14.22; H109 5.60 10.97 14.44; Ni113 4.82 12.82 16.01; C114 5.41 11.78 17.32; O115 5.76 11.21 18.25; C116 5.90 14.20 15.70; O117 6.58 15.11 15.60; C118 7.77 11.32 15.20; O119 8.76 11.79 15.45; C120 3.12 13.23 16.21; O121 2.04 13.55 16.45"}, "run_times": ["search for the step's paths with the learned potential PET-MAD and D3(BJ) (121 atoms): 4,197 s on 16 vCPUs (AMD EPYC).", "first guesses at the step's saddles with the learned potential PET-MAD and D3(BJ) (121 atoms): 1,132 s on 16 vCPUs (AMD EPYC).", "searches for saddles and their ends with a learned potential, and not DFT, 3 runs (121 atoms): 38 to 179 s each on one shared H100.", "turning groups about their bonds, with no energies: 4 s on 4 vCPUs (AMD EPYC).", "relaxations with a learned potential, and not DFT, 2 runs (119 to 121 atoms): 45 to 51 s each on one shared H100.", "checks of the proposed structures with the learned potential PET-MAD and D3(BJ), 2 runs (121 atoms): 43 to 233 s each on 8 vCPUs (Intel Xeon).", "r²SCAN+rVV10 relaxation in our DFT code, with the learned potential PET-MAD choosing the steps, 14 runs (112 to 121 atoms): 40 to 1,094 s each on 16 vCPUs (AMD EPYC, Intel Xeon).", "r²SCAN+rVV10 single point in our DFT code, with a search for lower electronic states, 13 runs (112 to 121 atoms): 43 to 399 s each on 16 vCPUs (AMD EPYC, AMD EPYC 9755, Intel Xeon, Intel Xeon 6975P-C).", "r²SCAN+rVV10 relaxation of a molecule in our DFT code, with the learned potential PET-MAD choosing the steps, 2 runs (2 to 9 atoms): 22 to 34 s each on 8 vCPUs (AMD EPYC).", "r²SCAN+rVV10 single point of a molecule in our DFT code, with a search for lower electronic states, 2 runs (2 to 9 atoms): 33 to 35 s each on 8 vCPUs (AMD EPYC, AMD EPYC 9755).", "r²SCAN+rVV10 search for saddles and their ends in our DFT code, with the learned potential PET-MAD choosing the steps (121 atoms): 1,567 s on 16 vCPUs (AMD EPYC).", "search for the lowest product with the learned potential PET-MAD and D3(BJ) (121 atoms): 605 s on 16 vCPUs (AMD EPYC).", "rev-vdW-DF2 single point in our DFT code, with a search for lower electronic states, 2 runs (112 to 119 atoms): 34 to 99 s each on 16 vCPUs (AMD EPYC, Intel Xeon).", "RPBE single point in our DFT code, with a search for lower electronic states, 2 runs (112 to 119 atoms): 29 to 34 s each on 16 vCPUs (AMD EPYC, Intel Xeon 6975P-C).", "HSE06-D3(BJ) single point in our DFT code, with a search for lower electronic states (119 atoms): 15 s on one H100.", "ωB97M-V single point in our DFT code, with a search for lower electronic states (119 atoms): 42 s on one H100.", "rev-vdW-DF2 single point of a molecule in our DFT code, with a search for lower electronic states, 2 runs (2 to 9 atoms): 23 to 54 s each on 8 vCPUs (Intel Xeon).", "RPBE single point of a molecule in our DFT code, with a search for lower electronic states, 2 runs (2 to 9 atoms): 12 to 13 s each on 8 vCPUs (AMD EPYC, Intel Xeon).", "HSE06-D3(BJ) single point of a molecule in our DFT code, with a search for lower electronic states (9 atoms): 9 s on one H100.", "ωB97M-V single point of a molecule in our DFT code, with a search for lower electronic states (9 atoms): 14 s on one H100.", "HSE06-D3(BJ) single point of a molecule in our DFT code, with a search for lower electronic states (2 atoms): 11 s on 8 vCPUs (AMD EPYC).", "ωB97M-V single point of a molecule in our DFT code, with a search for lower electronic states (2 atoms): 34 s on 8 vCPUs (AMD EPYC 9755).", "HSE06-D3(BJ) single point in our DFT code, with a search for lower electronic states (112 atoms): 18 s on one H200.", "ωB97M-V single point in our DFT code, with a search for lower electronic states (112 atoms): 29 s on one H200.", "rev-vdW-DF2 single points on 4 structures in our DFT code, with a search for lower electronic states (121 atoms): 258 s on 16 vCPUs (Intel Xeon 6975P-C).", "RPBE single points on 4 structures in our DFT code, with a search for lower electronic states (121 atoms): 196 s on 16 vCPUs (Intel Xeon 6975P-C).", "HSE06-D3(BJ) single points on 4 structures in our DFT code, with a search for lower electronic states (121 atoms): 59 s on one H100.", "ωB97M-V single points on 4 structures in our DFT code, with a search for lower electronic states (121 atoms): 167 s on one H100.", "r²SCAN+rVV10 force constants by finite differences in our DFT code, 5 runs (112 to 121 atoms): 117 to 1,488 s each on 16 vCPUs (AMD EPYC, AMD EPYC 9755, Intel Xeon, Intel Xeon 6975P-C).", "r²SCAN+rVV10 force constants by finite differences in our DFT code, 2 runs (2 to 9 atoms): 26 to 457 s each on 8 vCPUs (AMD EPYC, Intel Xeon).", "single points of a molecule or a capped cluster in HSE06-D3(BJ), ωB97M-V, r²SCAN+rVV10, in a triple-zeta basis, in our DFT code, 7 runs (2 to 15 atoms): 4 to 16 s each on 8 vCPUs (AMD EPYC, AMD EPYC 9755).", "CCSD(T) of a molecule or a capped cluster in a triple-zeta basis, with MP2 in a quadruple-zeta one, in our DFT code, 2 runs (2 to 6 atoms): 4 to 7 s each on 8 vCPUs (AMD EPYC).", "CCSD(T) of a molecule or a capped cluster in a triple-zeta basis, with MP2 in a quadruple-zeta one, in our DFT code (9 atoms): 94 s on 16 vCPUs (Intel Xeon 6975P-C).", "CCSD(T) of a molecule or a capped cluster in a triple-zeta basis, with MP2 in a quadruple-zeta one, in our DFT code, 4 runs (13 to 15 atoms): 71 to 192 s each on 32 vCPUs (AMD EPYC, Intel Xeon)."]}